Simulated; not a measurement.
{"formula": "SrGeO3", "space_group": "Pm-3m", "property": "spin–orbit splittings at the band edges", "method": {"name": "r²SCAN with spin–orbit coupling", "program": "dft", "known_error": "In our tests on 11 semiconductors with no atom heavier than tellurium, r²SCAN's split-off energies were typically 5% under the measured ones (in Carrier and Wei, arXiv:cond-mat/0403409), while its gaps are usually too narrow, and its spin splittings have had only one test against measurement (Sakano et al., arXiv:1205.3005)."}, "notes": ["The bands, and so the gap, were made self-consistent with spin–orbit coupling, with no atom moved.", "The crystal has an inversion, which with time reversal keeps every level twofold, so no band's spins are split.", "The remaining notes are on the crystal's structure and ground state.", "The measured crystal that matches it was made under high pressure, and may be only metastable at normal pressure.", "A real form can lie above another if it is made at high pressure or temperature. DFT can also misrank two forms, as r²SCAN puts rutile above anatase, and hcp Co above bcc."], "caution": "The crystal's structure or ground state is in some doubt; see the notes after the results.", "values": {"r²SCAN_gap_without_the_coupling_eV": 0.95, "r²SCAN_gap_with_the_coupling_eV": 0.95, "valence_top_at": "R", "conduction_bottom_at": "Γ", "valence_split_off_energy_eV": 0.019, "valence_spin_splitting_meV": 0, "valence_spin_splitting_coefficient_α_eV_Å": 0, "conduction_spin_splitting_meV": 0, "conduction_spin_splitting_coefficient_α_eV_Å": 0}, "measured": ["The measured band gap is 2.7 eV, an indirect gap, at an unstated temperature, taken here to be of the form with space group Pm-3m (quoted by Liu et al., arXiv:2202.13494, 2022).", "A measured gap includes the effects of vibrations and of spin–orbit coupling, which usually narrow it, and an optical one is lower again by the exciton's binding. Where the gap is indirect, a value that isn't said to be direct or indirect may be the lowest direct gap.", "Measured: band gap 2.8 eV (cubic perovskite).", "Measured: band gap 2.7 eV (cubic perovskite)."], "structure": {"cell": {"a": 3.803}, "sites": [["Sr", "1a", 0, 0, 0], ["Ge", "1b", 0.5, 0.5, 0.5], ["O", "3c", 0, 0.5, 0.5]], "relaxed_in": "r²SCAN", "starting_structure": "a calculated one from the Open Quantum Materials Database"}, "ground_state": {"method": "r²SCAN", "program": "dft", "energy_above_hull_meV_per_atom": 84, "magnetic_order": "none"}, "notes_on_the_results": {"notes": ["Without the coupling, the valence edge at R is a threefold level. With it, the edge there is fourfold, counting spins, and a twofold level lies 19 meV lower, which is the split-off energy.", "Without the coupling, the conduction edge isn't a threefold level that lies clear of the other bands, so it gets no split-off energy.", "The remaining notes are on the crystal's structure and ground state.", "The crystal's relaxation began in space group Pnma with 20 atoms in the primitive cell, and ended within 0.03 Å of the higher symmetry of space group Pm-3m.", "The crystal lies 84 meV per atom above another structure of this formula, a measured one (COD 1530475) in space group P-1.", "At its size, the gap in r²SCAN is typically 20 to 40% too narrow, by our tests, and can be under half the real one."]}, "run_times": {"this_property": ["r²SCAN+SOC single point with band energies (5 atoms, 256 k-points, with a search for the band edges over many further k-points): 10 s on 4 vCPUs (Intel Xeon)."]}}